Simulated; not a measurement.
{"formula": "Ti3Br7Cl", "space_group": "Cm", "property": "refractive index and optical absorption", "method": {"name": "r²SCAN+U+rVV10 by independent particles, moved to HSE06's gap, without excitons, local fields, phonons or spin–orbit coupling", "program": "dft", "known_error": "We have no test on magnets, and in our tests on 54 other crystals with direct gaps over 1.2 eV, it missed the refractive index measured below the gap by 3% on average."}, "notes": ["In a magnet one shift for all transitions is crude, and those within an ion's own shell, which colour many such crystals, are missing. Local fields would lower the index and the absorption most for light polarised perpendicular to its layers. In our tests on four layered semiconductors, that index less the one within the layers was 0.2 to 0.6 too high, so a large birefringence may be half the real one, and a small one many times too small or of the wrong sign.", "HSE06 can hold up moments and open a false gap in a compound that is really a metal, as many with one d electron or a mixed valence are.", "The onsets share the error of HSE06's gap. In our tests on 44 magnetic insulators of 3d metals, HSE06 missed the measured gap, mostly an edge of absorption, by 0.7 eV on average, and was usually too wide.", "Coordinates of k are in the reciprocal axes of the conventional cell.", "The remaining notes are on the crystal's structure and ground state.", "In our tests on five chlorides and bromides, the gap in r²SCAN with a U was up to 1.5 eV too narrow.", "r²SCAN+U+rVV10 can choose the wrong magnetic order, or give one to a crystal that really has none.", "With a U, an order of the d orbitals can distort a crystal far more than it really does."], "caution": "Some of these results are doubtful; see the notes after them.", "values": {"refractive_index_at_long_wavelengths": 2.3, "electronic_permittivity": 5.27, "refractive_index_at_589_nm": 2.01, "refractive_index_at_589_nm_by_polarisation": {"at 18° from a": 1.83, "along b": 2.01, "at 18° from c": 2.17}, "birefringence_at_long_wavelengths": 0.521, "birefringence_at_589_nm": 0.343, "abbe_number": null, "onset_of_direct_absorption_at_1_per_μm_eV": 1.11, "onset_above_band_gap_eV": 0.03, "onset_of_direct_absorption_at_10_per_μm_eV": 1.26, "direct_absorption_at_589_nm_per_μm": 0.59, "efficiency_of_an_ideal_solar_cell_0.5_μm_thick_by_direct_absorption_percent": 27.6}, "structure": {"cell": {"a": 12.793, "b": 7.57, "c": 6.132, "beta": 90.19}, "sites": [["Ti", "2a", 0, 0, 0], ["Ti", "4b", 0.2468, 0.2475, 0.9986], ["Br", "2a", 0.329, 0, 0.7604], ["Br", "2a", 0.6653, 0, 0.2327], ["Br", "2a", 0.8263, 0, 0.7476], ["Br", "4b", 0.0856, 0.2467, 0.7528], ["Br", "4b", 0.4097, 0.2517, 0.2409], ["Cl", "2a", 0.1708, 0, 0.2262]], "relaxed_in": "r²SCAN+U+rVV10 (U = 1.4 eV on Ti)", "starting_structure": "a calculated one from the Alexandria database"}, "ground_state": {"method": "r²SCAN+U+rVV10", "program": "dft", "energy_above_hull_meV_per_atom": 10, "magnetic_order": "ferromagnetic", "kind_of_order_is_decided_in_this_method": false}, "notes_on_the_results": {"notes": ["Every transition is moved up by 0.47 eV, which makes the least direct gap 1.11 eV, as in HSE06. The band gap in HSE06 is 1.08 eV, and without phonons nothing is absorbed between the two.", "The transition across r²SCAN+U+rVV10's least direct gap, at the zone-boundary point k = (1, 0, 0), is weak: its Kane energy 2|p|²/m is 0.25 eV, as a mean over polarisations. No transition at that point up to 3.0 eV higher has a mean Kane energy of 1 eV.", "Some polarisation reaches 1 per μm at 1.11 eV, and at 1.95 eV all of them do, a spread of 0.84 eV. The first polarisation lies along a and the last at 33° from c, 56° apart.", "Up to 8 eV, the mean ε₂, smoothed by 0.1 eV, has 6 peaks, of which the lowest in energy and the most prominent are 4.5 at 1.3 eV, 2.4 at 3.5 eV, 3.1 at 4.3 eV and 4.6 at 6.3 eV.", "Light of 589 nm lies above the direct gap, so the index there is the real part of a complex one, which we haven't tested and which can change fast with the wavelength. The mean index rises by 0.2471 from 656 to 486 nm, for an Abbe number of 4.1, which doesn't count, since the crystal absorbs at or near those wavelengths.", "Sunlight (AM1.5G) offers 44.5 mA/cm² above the band gap of 1.08 eV, of which a film 500 nm thick on a mirror, with no reflection at its front, absorbs 38.1. With only the radiative loss of a perfect absorber with that gap, a film's efficiency would be 27.6%.", "The remaining notes are on the crystal's structure and ground state.", "The crystal's relaxation began in space group P3m1 with 11 atoms in the primitive cell, and didn't keep that symmetry.", "The magnetic order is undecided, since the lowest states are too close to rank with confidence."]}, "run_times": {"this_property": ["HSE06 single point with band energies, 2 runs (11 atoms, 36 k-points, bands at 3 k-points, spin-polarised): 36 to 71 s each on 16 vCPUs.", "PBEsol+U single point, 2 runs (11 atoms, 9 k-points, spin-polarised): 9 to 14 s each on 4 vCPUs (Intel Xeon).", "PBEsol+U search for the lowest filling of the orbitals (11 atoms, 9 k-points, spin-polarised, light settings): 60 s on 4 vCPUs (AMD EPYC).", "r²SCAN+U+rVV10 single point with independent-particle optics (11 atoms, 120 k-points, 60-point k-mesh for the optics, 117 bands, k·p interpolation between the k-points, spin-polarised): 27 s on 16 vCPUs (AMD EPYC).", "r²SCAN+U+rVV10 single point with independent-particle optics (11 atoms, 120 k-points, 1 k-point for the optics, 33 empty bands, spin-polarised): 93 s on 16 vCPUs (Intel Xeon).", "Together these used 66 vCPU-minutes."]}}